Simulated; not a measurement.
{"formula": "YN", "space_group": "Fm-3m", "property": "point defect", "of": {"defect": "Mg on Y's site"}, "method": {"name": "DD-RSH-CAM supercell at one k-point, with the atoms held where r²SCAN left them after a search in PBEsol, and corrected for its size", "program": "VASP 6.6.1, with our DFT code for the band gap and the permittivities, and pydefect 0.10.1 for the correction", "known_error": "Four deep acceptors' levels were 0.4 to 1.2 eV deeper than measured."}, "notes": ["Charges from +1 to −1 were calculated, in a supercell of 54 atoms whose images lie 10.4 Å apart. There, at one mean-value k-point, away from Γ, VASP relaxed eight defect structures with PBEsol, and then, with r²SCAN, the best at each charge that the defect held. A relaxation stops, often at its first step in the second functional, once it is predicted to gain under 4 meV more in the first or 8 meV in the second, and that gain is counted. One that runs out of steps may have up to 50 meV left. The size correction (after Kumagai and Oba) uses a static permittivity of 79.", "Only the nearest neighbours are listed, so longer bonds may be left out.", "A shallow level's depth isn't the hybrid's own, since the model takes its mass and permittivity from the study in r²SCAN."], "caution": "Some of these results are doubtful; see the notes after them.", "structure": {"cell": {"a": 4.896}, "sites": [["Y", "4a", 0, 0, 0], ["N", "4b", 0.5, 0.5, 0.5]], "relaxed_in": "r²SCAN", "starting_structure": "a measured one from the Crystallography Open Database"}, "values": {"host_band_gap_eV": 1.09, "stable_charges": [0, -1], "transition_levels": [{"charges": "0/-1", "above_valence_band_eV": 0.0, "below_conduction_band_eV": 1.09, "kind": "shallow acceptor"}]}, "ground_state": {"method": "r²SCAN", "program": "our DFT code", "energy_above_hull_meV_per_atom": 0, "magnetic_order": "none"}, "notes_on_the_results": {"notes": ["VASP then ran DD-RSH-CAM on two of the defect's structures and on the perfect cell, with the atoms held. Those are the states that were stable in r²SCAN or might become so, and the hybrid hasn't tested any other charge. The valence-band top is the perfect cell's highest level, moved by r²SCAN's step from its k-point to the true top, and the gap of 1.1 eV is DD-RSH-CAM's by our DFT code. DD-RSH-CAM's share of exact exchange falls from 100% at short range to 10% at long range, which is the inverse of the crystal's electronic permittivity, and is half way between at 0.3 Å.", "As the Fermi level rises through the gap, the defect's charge goes from 0 to −1. (0/−1) is shallow: no deeper state of its hole was found, and a hydrogen-like model with a calculated band mass of 0.61 free-electron masses binds it by under 0.01 eV. No positive state was found to be stable in the gap.", "Counting from the valence-band top, the study from r²SCAN's energies, in HSE06's gap of 1.1 eV, has (0/−1) shallow, under 0.01 eV from the valence-band top by a hydrogen-like model.", "At a charge of −1, it has 6 N at 2.47 to 2.50 Å, where Y had 6 N at 2.45 Å.", "In DD-RSH-CAM some of the charge is in a band at a charge of 0, so that state is left out.", "These further numbers aren't settled. A state at a charge of 0 isn't counted, since some of the charge is in a band. If it is counted, then by DD-RSH-CAM's own states, at 0 and −1, (0/−1) lies 0.00 eV inside the valence band. The energy of so spread a hole depends on the cell. At its one k-point, the perfect crystal's highest filled level lies 0.32 eV below the valence-band top, and the hole gains up to 0.21 eV by exchange with itself.", "The remaining notes are on the crystal's structure and ground state.", "At its size, the gap in r²SCAN is typically 20 to 40% too narrow, by our tests, and can be under half the real one."]}, "run_times": {"this_property": ["Our DFT code, r²SCAN DFPT permittivity and Born charges with their ground state (2 atoms, 9×9×9 k-mesh, 15×15×15 k-mesh for the density and further k-points of its own for the field's response): 10 s on 4 vCPUs (Intel Xeon).", "Our DFT code, RPA@r²SCAN dielectric matrix at one q-point with its ground state (2 atoms, 16 k-points, 263 empty bands, 150 eV screening cutoff): 2 s on 4 vCPUs (Intel Xeon).", "Our DFT code, DD-RSH-CAM single point (2 atoms, 8×8×8 k-mesh): 6 s on 16 vCPUs (AMD EPYC).", "Our DFT code, r²SCAN single point (2 atoms, 7×7×7 k-mesh): 4 s on 4 vCPUs (AMD EPYC).", "Our DFT code, HSE06 single point (2 atoms, 8×8×8 k-mesh): 4 s on 16 vCPUs (AMD EPYC).", "Our DFT code, r²SCAN single point with band energies (2 atoms, 9×9×9 k-mesh, bands at 4 k-points): 7 s on 4 vCPUs (Intel Xeon).", "Our DFT code, r²SCAN DFPT Γ-point phonons, permittivity and Born charges with their ground state (2 atoms, 9×9×9 k-mesh, 15×15×15 k-mesh for the density and further k-points of its own for the field's response): 22 s on 4 vCPUs (Intel Xeon).", "pydefect, finite-size charge corrections, 9 runs: 2 s each on 4 vCPUs, summing to 18 s.", "Its runs, timed or not, include those on the perfect crystal, and the semilocal search for the defect's structures."]}}